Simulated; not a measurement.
{"formula": "Cs2Hg3I8·H2O", "space_group": "Cm", "property": "infrared spectrum", "method": {"name": "r²SCAN+rVV10, from the harmonic vibrations at Γ and the Born charges, with the response to a field in r²SCAN", "program": "dft", "known_error": "In our tests of r²SCAN on 200 measured infrared and Raman lines of 41 crystals, half of the frequencies were within 1.6% and nine in ten within 7%, soft ones worst, but no intensity was compared with a measurement."}, "notes": ["By symmetry, the optical modes are 25A′ + 20A″, seen in both Raman and infrared spectra.", "Only a few kinds of bond are examined in naming a mode's motion, so it may also stretch others.", "The lines are at their harmonic, transverse frequencies. Stability away from Γ wasn't calculated. Intensities are areas, averaged over directions and for a mole of the formula as it's written. A relative one has the largest as 100. Brackets give the direction of the field that is absorbed. Only the main shares of the kinetic energy are given.", "Harmonic stretches of bonds to H lie several per cent above the real ones.", "The values leave out spin–orbit coupling.", "The remaining notes are on the crystal's structure and ground state.", "The gap of a halide in r²SCAN+rVV10 is typically 25 to 35% too narrow, by our tests.", "With spin–orbit coupling a gap in r²SCAN+rVV10 is usually too narrow, so it needn't be nearer the real one than the gap without."], "caution": "Some of these results are doubtful; see the notes after them.", "values": {"infrared_active_lines": 45, "strongest_line_cm-1": 3720, "its_intensity_km_per_mol": 634, "total_intensity_km_per_mol": 2330, "highest_polar_longitudinal_frequency_cm-1": 3722, "lines": [{"frequency_cm-1": 15, "symmetry": "A″ (∥ b)", "relative_intensity": 0, "raman_active": true, "kinetic_energy": "I 44%, Cs 31%, Hg 22%"}, {"frequency_cm-1": 21, "symmetry": "A′ (⊥ b)", "relative_intensity": 0, "raman_active": true, "kinetic_energy": "Hg 61%, I 31%"}, {"frequency_cm-1": 22, "symmetry": "A′ (⊥ b)", "relative_intensity": 0, "raman_active": true, "kinetic_energy": "I 54%, Hg 40%"}, {"frequency_cm-1": 22, "symmetry": "A″ (∥ b)", "relative_intensity": 0, "raman_active": true, "kinetic_energy": "I 50%, Hg 41%"}, {"frequency_cm-1": 27, "symmetry": "A″ (∥ b)", "relative_intensity": 0, "raman_active": true, "kinetic_energy": "Cs 50%, I 35%"}, {"frequency_cm-1": 27, "symmetry": "A′ (⊥ b)", "relative_intensity": 0, "raman_active": true, "kinetic_energy": "Hg 55%, I 32%"}, {"frequency_cm-1": 30, "symmetry": "A″ (∥ b)", "relative_intensity": 3, "raman_active": true, "kinetic_energy": "I 38%, Cs 33%, Hg 29%"}, {"frequency_cm-1": 32, "symmetry": "A′ (⊥ b)", "relative_intensity": 0, "raman_active": true, "kinetic_energy": "Hg 52%, I 40%"}, {"frequency_cm-1": 33, "symmetry": "A″ (∥ b)", "relative_intensity": 0, "raman_active": true, "kinetic_energy": "Hg 66%, I 30%"}, {"frequency_cm-1": 34, "symmetry": "A′ (⊥ b)", "relative_intensity": 0, "raman_active": true, "kinetic_energy": "I 38%, Cs 32%, Hg 28%"}, {"frequency_cm-1": 38, "symmetry": "A′ (⊥ b)", "relative_intensity": 0, "raman_active": true, "kinetic_energy": "I 74%, Cs 16%"}, {"frequency_cm-1": 38, "symmetry": "A″ (∥ b)", "relative_intensity": 0, "raman_active": true, "kinetic_energy": "Hg 60%, I 28%"}, {"frequency_cm-1": 41, "symmetry": "A′ (⊥ b)", "relative_intensity": 0, "raman_active": true, "kinetic_energy": "I 85%"}, {"frequency_cm-1": 44, "symmetry": "A″ (∥ b)", "relative_intensity": 0, "raman_active": true, "kinetic_energy": "I 84%"}, {"frequency_cm-1": 45, "symmetry": "A′ (⊥ b)", "relative_intensity": 0, "raman_active": true, "kinetic_energy": "I 75%, Cs 17%"}, {"frequency_cm-1": 49, "symmetry": "A″ (∥ b)", "relative_intensity": 0, "raman_active": true, "kinetic_energy": "I 89%"}, {"frequency_cm-1": 50, "symmetry": "A″ (∥ b)", "relative_intensity": 0, "raman_active": true, "kinetic_energy": "I 65%, Cs 27%"}, {"frequency_cm-1": 51, "symmetry": "A′ (⊥ b)", "relative_intensity": 2, "raman_active": true, "kinetic_energy": "I 80%"}, {"frequency_cm-1": 55, "symmetry": "A″ (∥ b)", "relative_intensity": 2, "raman_active": true, "kinetic_energy": "I 81%, Cs 15%"}, {"frequency_cm-1": 58, "symmetry": "A′ (⊥ b)", "relative_intensity": 6, "raman_active": true, "kinetic_energy": "I 51%, Cs 43%"}, {"frequency_cm-1": 59, "symmetry": "A′ (⊥ b)", "relative_intensity": 7, "raman_active": true, "kinetic_energy": "I 58%, Cs 37%"}, {"frequency_cm-1": 60, "symmetry": "A″ (∥ b)", "relative_intensity": 10, "raman_active": true, "kinetic_energy": "Cs 49%, I 47%"}, {"frequency_cm-1": 63, "symmetry": "A′ (⊥ b)", "relative_intensity": 2, "raman_active": true, "kinetic_energy": "Cs 67%, I 30%"}, {"frequency_cm-1": 64, "symmetry": "A″ (∥ b)", "relative_intensity": 0, "raman_active": true, "kinetic_energy": "I 67%, Cs 30%"}, {"frequency_cm-1": 88, "symmetry": "A″ (∥ b)", "relative_intensity": 11, "raman_active": true, "kinetic_energy": "I 84%, Hg 15%", "motion": "stretches Hg–I"}, {"frequency_cm-1": 91, "symmetry": "A′ (⊥ b)", "relative_intensity": 17, "raman_active": true, "kinetic_energy": "I 76%, Hg 23%", "motion": "stretches Hg–I"}, {"frequency_cm-1": 101, "symmetry": "A′ (⊥ b)", "relative_intensity": 3, "raman_active": true, "kinetic_energy": "O 66%, H 16%, I 16%", "motion": "shifts H₂O groups"}, {"frequency_cm-1": 104, "symmetry": "A′ (⊥ b)", "relative_intensity": 3, "raman_active": true, "kinetic_energy": "I 83%, Hg 16%", "motion": "stretches Hg–I"}, {"frequency_cm-1": 105, "symmetry": "A′ (⊥ b)", "relative_intensity": 0, "raman_active": true, "kinetic_energy": "I 81%", "motion": "stretches Hg–I"}, {"frequency_cm-1": 107, "symmetry": "A″ (∥ b)", "relative_intensity": 5, "raman_active": true, "kinetic_energy": "I 75%, Hg 25%", "motion": "stretches Hg–I"}, {"frequency_cm-1": 112, "symmetry": "A″ (∥ b)", "relative_intensity": 0, "raman_active": true, "kinetic_energy": "I 75%, Hg 24%", "motion": "stretches Hg–I"}, {"frequency_cm-1": 119, "symmetry": "A″ (∥ b)", "relative_intensity": 2, "raman_active": true, "kinetic_energy": "I 88%", "motion": "stretches Hg–I"}, {"frequency_cm-1": 125, "symmetry": "A′ (⊥ b)", "relative_intensity": 1, "raman_active": true, "kinetic_energy": "I 79%, Hg 21%", "motion": "stretches Hg–I"}, {"frequency_cm-1": 127, "symmetry": "A″ (∥ b)", "relative_intensity": 2, "raman_active": true, "kinetic_energy": "O 83%", "motion": "shifts H₂O groups"}, {"frequency_cm-1": 129, "symmetry": "A′ (⊥ b)", "relative_intensity": 1, "raman_active": true, "kinetic_energy": "I 92%", "motion": "stretches Hg–I"}, {"frequency_cm-1": 146, "symmetry": "A″ (∥ b)", "relative_intensity": 0, "raman_active": true, "kinetic_energy": "I 63%, Hg 37%", "motion": "stretches Hg–I"}, {"frequency_cm-1": 148, "symmetry": "A′ (⊥ b)", "relative_intensity": 9, "raman_active": true, "kinetic_energy": "I 56%, Hg 32%", "motion": "stretches Hg–I"}, {"frequency_cm-1": 151, "symmetry": "A′ (⊥ b)", "relative_intensity": 1, "raman_active": true, "kinetic_energy": "O 68%", "motion": "shifts H₂O groups"}, {"frequency_cm-1": 159, "symmetry": "A′ (⊥ b)", "relative_intensity": 10, "raman_active": true, "kinetic_energy": "I 50%, Hg 43%", "motion": "stretches Hg–I"}, {"frequency_cm-1": 313, "symmetry": "A′ (⊥ b)", "relative_intensity": 38, "raman_active": true, "kinetic_energy": "H 88%", "motion": "turns H₂O groups"}, {"frequency_cm-1": 427, "symmetry": "A″ (∥ b)", "relative_intensity": 25, "raman_active": true, "kinetic_energy": "H 97%", "motion": "turns H₂O groups"}, {"frequency_cm-1": 473, "symmetry": "A″ (∥ b)", "relative_intensity": 33, "raman_active": true, "kinetic_energy": "H 95%", "motion": "turns H₂O groups"}, {"frequency_cm-1": 1612, "symmetry": "A′ (⊥ b)", "relative_intensity": 36, "raman_active": true, "kinetic_energy": "H 93%", "motion": "bends H₂O groups"}, {"frequency_cm-1": 3632, "symmetry": "A′ (⊥ b)", "relative_intensity": 30, "raman_active": true, "kinetic_energy": "H 96%", "motion": "stretches O–H symmetrically"}, {"frequency_cm-1": 3720, "symmetry": "A′ (⊥ b)", "relative_intensity": 100, "raman_active": true, "kinetic_energy": "H 93%", "motion": "stretches O–H antisymmetrically"}]}, "structure": {"cell": {"a": 7.401, "b": 21.71, "c": 7.627, "beta": 107.65}, "sites": [["Cs", "4b", 0, 0.1235, 0], ["Hg", "2a", 0.2378, 0, 0.5642], ["Hg", "4b", 0.3556, 0.1955, 0.6394], ["O", "2a", 0.8173, 0, 0.8069], ["H", "2a", 0.6923, 0, 0.8232], ["H", "2a", 0.7929, 0, 0.6747], ["I", "2a", 0.3709, 0, 0.9392], ["I", "2a", 0.8806, 0, 0.3261], ["I", "4b", 0.0091, 0.3045, 1.0119], ["I", "4b", 0.4544, 0.0976, 0.444], ["I", "4b", 0.4495, 0.3103, 0.4946]], "relaxed_in": "r²SCAN+rVV10", "starting_structure": "a measured one from the Crystallography Open Database"}, "ground_state": {"method": "r²SCAN+rVV10", "program": "dft", "energy_above_hull_meV_per_atom": 0, "magnetic_order": "none"}, "notes_on_the_results": {"notes": ["The Born charges, as means over directions and each element's atoms, are 1.33 for Cs, 2.31 for Hg, −1.03 for O, 0.48 for H and −1.19 for I. A line's dipole needn't follow from the mean Born charges, since their principal values run from −2.20 to −0.65 for I.", "The lowest vibration at Γ, at 15 cm⁻¹, is too near zero to tell whether the crystal would distort."]}, "run_times": {"this_property": ["r²SCAN+rVV10 finite-difference Γ-point phonons with their ground state (16 atoms, 36 k-points): 9.2 min on 16 vCPUs (AMD EPYC).", "r²SCAN DFPT permittivity and Born charges with their ground state (16 atoms, 36 k-points, further k-points of its own for the field's response): 68 s on 16 vCPUs (AMD EPYC).", "Together these used 2.7 vCPU-hours."]}}